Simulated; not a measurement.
{"material": "amorphous Si₃₅H₂₉C₂₄N₁₂ at 2.510 g/cm³", "family": "covalent amorphous films", "design": {"base": "Si", "second": "H", "second_percent": 29, "third": "C", "third_percent": 24, "fourth": "N", "fourth_percent": 12, "packing": 103}, "nominal_atomic_percent": {"C": 24.0, "H": 29.0, "N": 12.0, "Si": 35.0}, "method": "One cell of this glass, which learned potentials quenched from the melt and DFT then relaxed. One cell's values scatter about the glass's. Springs hindered gas molecules from forming while it was hot, and where there is Si they also hinder any O from bonding to C or H. The density is an input. So fast a quench leaves far more dangling bonds than a real film has, and the composition may really crystallise or unmix. VASP then calculated the cells in r²SCAN+rVV10 at one k-point, without spin. A cell counts as relaxed if no force is over 0.15 eV/Å. A learned potential proposes how the ions follow a strain or a field, and directions in which it slides are pinned. That can leave one cell's modulus a fifth too high. The moduli are Voigt's averages, an upper bound. Neighbours are counted within 0.4 Å of the sum of their covalent radii but not across four-membered rings, and their means are over the atoms other than hydrogen. The mean bond length averages each kind of bond's median, and leaves out bonds to hydrogen. The formation energy is from the elements' crystals and molecules, whose runs had their own cutoff and k-meshes, with no correction. The electrons' responses are plain r²SCAN's. The spectrum is of independent electrons on a finer mesh, with the empty bands raised by HSE06's shift. The index is at 633 nm, from ε∞ in a finite field, with that spectrum's dispersion. A defect's absorption can pull a cell's index below √ε∞.", "check_against_measurements": {"summary": "Against measurements on deposited films, at their measured densities, this method's mean error, and its root-mean-square error in a change, were: Young's modulus 15% high and 31% (9 cases, and 4 with no value); index 31% high and 76% (10 cases, and 7 with no value); dielectric constant κ 4% low and 23% (13 cases, and 1 with no value). Over amorphous materials of all sorts, they were 1% high and 2% for 50 bond lengths, and 1% high and 13% for 53 coordination numbers. The index did no better than predicting no change. No formation energy or thermal conductivity was compared.", "properties": {"Young's modulus": {"bar": "missed, with an error in a change of 31%, against a bar of 22% and 143% for predicting no change", "least_change_taken_as_resolved": "37%"}, "dielectric constant κ": {"bar": "missed, with an error in a change of 23%, against a bar of 15% and 40% for predicting no change", "least_change_taken_as_resolved": "27%"}, "mean bond length": {"bar": "missed, with an error in a change of 2.7% among films, against a bar of 2% and 22% for predicting no change", "least_change_taken_as_resolved": "4%"}, "mean coordination number": {"bar": "missed, with an error in a change of 13% (15% among films), against a bar of 10% and 69% for predicting no change", "least_change_taken_as_resolved": "17%"}}, "failed": {"refractive index": "an error in a change of 76%, against a bar of 3.5% and 18% for predicting no change"}}, "atoms_in_the_cell": {"C": 30, "H": 37, "N": 15, "Si": 44}, "density_g_per_cm3": 2.51, "youngs_modulus_gpa": 207.024, "mean_coordination": 3.82, "mean_bond_length_angstrom": 1.859, "formation_energy_ev_per_atom": -0.214, "pressure_gpa": -0.733, "bulk_modulus_gpa": 116.889, "shear_modulus_gpa": 85.915, "failures": [], "structure_from_the_learned_potential": {"cubic_cell_side_angstrom": 10.684, "positions_angstrom": {"C": [[9.895, 9.35, 1.786], [2.341, 10.515, 4.513], [5.347, 9.58, 4.592], [2.4, 1.11, 7.337], [7.471, 7.688, 2.076], [10.33, 10.368, 6.799], [7.551, 6.777, 9.697], [1.768, 2.629, 4.65], [10.151, 2.662, 6.66], [7.752, 4.615, 0.902], [3.346, 4.219, 8.889], [1.852, 6.171, 6.475], [9.956, 4.146, 6.163], [4.705, 1.873, 5.226], [6.319, 1.731, 0.355], [7.07, 2.451, 3.209], [9.305, 1.846, 1.025], [2.563, 9.32, 1.842], [5.41, 0.514, 8.074], [0.593, 8.254, 4.353], [10.047, 0.714, 3.978], [8.905, 5.95, 4.264], [10.105, 7.363, 7.02], [7.439, 9.751, 10.621], [3.326, 1.255, 10.379], [7.368, 10.653, 2.724], [8.383, 8.81, 4.703], [7.626, 9.136, 7.617], [7.569, 0.95, 5.782], [8.553, 1.027, 8.77]], "H": [[5.107, 4.022, 1.176], [2.968, 3.582, 8.077], [10.219, 7.637, 8.081], [9.518, 3.634, 2.937], [2.201, 5.825, 1.101], [7.035, 3.511, 2.954], [3.908, 3.191, 2.994], [10.453, 4.255, 5.195], [5.2, 8.393, 9.627], [1.581, 9.258, 1.386], [3.023, 6.968, 8.941], [10.264, 10.343, 1.529], [2.64, 9.687, 8.978], [3.852, 8.797, 6.702], [3.165, 8.553, 1.351], [10.312, 6.88, 2.272], [9.664, 7.032, 0.354], [7.934, 5.831, 6.895], [6.377, 7.962, 2.155], [6.791, 8.54, 7.231], [4.894, 2.831, 7.567], [1.121, 7.946, 0.087], [5.366, 4.985, 7.252], [6.579, 6.77, 9.177], [5.636, 6.231, 0.86], [3.339, 3.701, 0.842], [5.035, 10.166, 7.985], [3.936, 5.65, 2.615], [5.086, 9.003, 1.259], [1.886, 8.967, 6.725], [1.193, 3.498, 4.31], [1.811, 3.788, 6.985], [8.742, 5.18, 3.496], [5.316, 9.122, 3.57], [5.111, 6.791, 7.277], [1.883, 3.628, 2.187], [7.75, 3.174, 7.474]], "N": [[9.779, 8.976, 9.467], [1.484, 1.218, 1.887], [1.107, 2.975, 10.238], [3.92, 4.762, 4.999], [3.379, 7.537, 4.337], [0.759, 5.441, 8.777], [1.322, 5.603, 3.623], [10.574, 4.778, 0.98], [6.744, 4.144, 5.469], [9.285, 4.017, 9.221], [4.408, 0.785, 2.542], [6.363, 4.158, 9.459], [5.353, 6.845, 6.294], [0.625, 0.45, 9.799], [6.032, 6.445, 3.929]], "Si": [[9.922, 9.438, 3.707], [5.082, 4.177, 8.402], [4.56, 8.195, 5.554], [2.403, 5.771, 8.327], [7.641, 7.211, 3.826], [2.821, 3.09, 10.317], [5.534, 5.427, 5.232], [1.339, 2.503, 6.501], [8.092, 8.566, 9.347], [8.302, 4.959, 5.757], [10.593, 6.632, 3.684], [4.188, 0.344, 4.244], [7.957, 0.964, 10.53], [8.99, 2.701, 8.116], [7.137, 10.183, 4.531], [2.224, 0.428, 9.134], [9.502, 1.086, 5.759], [0.438, 1.595, 0.472], [4.267, 1.473, 6.98], [0.123, 5.593, 7.133], [6.567, 2.417, 5.011], [7.917, 4.934, 9.724], [3.578, 3.152, 4.421], [7.234, 0.303, 7.556], [2.623, 5.914, 4.809], [10.392, 8.301, 0.281], [7.129, 6.388, 0.86], [2.246, 8.843, 3.66], [8.033, 9.341, 1.613], [1.177, 1.147, 3.631], [1.547, 10.479, 6.276], [0.141, 4.376, 9.977], [9.247, 3.76, 1.481], [8.652, 1.356, 2.783], [9.057, 8.791, 6.459], [6.085, 1.209, 2.165], [5.071, 0.81, 9.963], [6.289, 3.572, 0.44], [5.597, 9.428, 10.628], [0.958, 7.759, 6.143], [3.038, 0.47, 1.478], [10.064, 10.535, 8.743], [4.685, 6.958, 2.849], [1.362, 4.962, 1.961]]}}, "structure_relaxed_by_dft": {"cubic_cell_side_angstrom": 10.684, "positions_angstrom": {"C": [[9.865, 9.354, 1.798], [2.292, 10.491, 4.492], [5.319, 9.581, 4.565], [2.304, 0.914, 7.301], [7.442, 7.713, 2.101], [10.271, 10.331, 6.787], [7.562, 6.792, 9.737], [1.749, 2.616, 4.713], [10.125, 2.641, 6.681], [7.805, 4.65, 0.997], [3.497, 4.334, 9.004], [1.815, 6.142, 6.419], [9.929, 4.116, 6.172], [4.678, 1.857, 5.201], [6.296, 1.746, 0.385], [7.066, 2.463, 3.233], [9.303, 1.864, 1.032], [2.545, 9.331, 1.796], [5.356, 0.662, 8.072], [0.561, 8.243, 4.329], [10.022, 0.709, 3.986], [8.884, 5.942, 4.276], [10.082, 7.357, 7.024], [7.435, 9.775, 10.639], [3.295, 1.214, 10.344], [7.344, 10.664, 2.738], [8.348, 8.804, 4.717], [7.565, 9.162, 7.638], [7.53, 0.956, 5.793], [8.526, 1.041, 8.781]], "H": [[5.158, 4.023, 1.329], [3.661, 2.914, 7.391], [10.266, 7.65, 8.073], [9.617, 3.616, 2.97], [2.286, 5.787, 1.056], [7.034, 3.526, 2.991], [3.826, 3.194, 2.982], [10.413, 4.219, 5.194], [5.31, 8.48, 9.44], [1.556, 9.282, 1.347], [3.055, 7.019, 8.708], [10.226, 10.355, 1.549], [2.561, 9.582, 9.032], [3.795, 8.846, 6.666], [3.148, 8.577, 1.285], [10.236, 6.875, 2.264], [9.654, 7.033, 0.373], [7.901, 5.866, 6.895], [6.34, 7.985, 2.178], [6.732, 8.551, 7.26], [5.594, 3.177, 7.529], [1.107, 7.975, 0.103], [5.623, 5.459, 7.737], [6.607, 6.733, 9.189], [5.629, 6.239, 0.942], [3.36, 3.527, 0.843], [4.963, 10.314, 7.967], [3.922, 5.65, 2.652], [5.072, 8.788, 1.114], [1.85, 8.888, 6.746], [1.17, 3.493, 4.394], [1.862, 3.638, 7.256], [8.702, 5.174, 3.504], [5.308, 9.124, 3.545], [4.99, 6.794, 7.223], [1.936, 3.609, 2.194], [7.728, 3.208, 7.508]], "N": [[9.755, 8.983, 9.469], [1.465, 1.237, 1.893], [1.125, 2.975, 10.216], [3.9, 4.76, 4.986], [3.341, 7.546, 4.301], [0.813, 5.437, 8.764], [1.325, 5.615, 3.563], [10.631, 4.781, 0.972], [6.71, 4.16, 5.469], [9.316, 4.028, 9.249], [4.382, 0.78, 2.525], [6.449, 4.173, 9.6], [5.265, 6.863, 6.25], [0.594, 0.455, 9.802], [6.017, 6.423, 3.914]], "Si": [[9.891, 9.433, 3.714], [5.202, 4.275, 8.455], [4.505, 8.219, 5.52], [2.502, 5.684, 8.327], [7.613, 7.21, 3.84], [2.864, 3.102, 10.209], [5.496, 5.431, 5.229], [1.337, 2.445, 6.591], [8.063, 8.577, 9.358], [8.273, 4.959, 5.782], [10.569, 6.604, 3.666], [4.155, 0.344, 4.236], [7.936, 0.989, 10.544], [8.966, 2.72, 8.145], [7.105, 10.186, 4.542], [2.194, 0.35, 9.119], [9.453, 1.078, 5.768], [0.442, 1.619, 0.46], [4.113, 1.598, 6.983], [0.141, 5.579, 7.141], [6.519, 2.419, 5.034], [7.961, 4.949, 9.801], [3.553, 3.143, 4.429], [7.174, 0.344, 7.571], [2.6, 5.912, 4.777], [10.369, 8.316, 0.285], [7.13, 6.398, 0.903], [2.21, 8.836, 3.61], [8.001, 9.351, 1.624], [1.159, 1.16, 3.641], [1.464, 10.376, 6.241], [0.189, 4.38, 9.958], [9.301, 3.783, 1.509], [8.631, 1.363, 2.791], [9.004, 8.786, 6.487], [6.06, 1.219, 2.175], [5.051, 0.844, 9.955], [6.317, 3.601, 0.528], [5.596, 9.424, 10.565], [0.922, 7.72, 6.111], [3.015, 0.486, 1.449], [10.031, 10.547, 8.745], [4.684, 6.945, 2.803], [1.429, 4.942, 1.923]]}}, "run_times": ["melt and quenches on learned NEPs in LAMMPS, and an anneal on PET-MAD-S 1.6, 6 runs (122 to 128 atoms): 5,807 to 8,301 s each on 4 vCPUs (AMD EPYC).", "r²SCAN+rVV10 relaxation in VASP, 6 runs (122 to 128 atoms): 295 to 1,820 s each on 16 vCPUs (AMD EPYC, Intel Xeon).", "r²SCAN response to a field in VASP, 4 runs (123 to 128 atoms): 472 to 1,606 s each on 16 vCPUs (AMD EPYC, Intel Xeon).", "r²SCAN+rVV10 force constants in VASP, 4 runs (123 to 128 atoms): 575 to 858 s each on 16 vCPUs (AMD EPYC, Intel Xeon).", "r²SCAN+rVV10 elastic constants in VASP, 6 runs (122 to 128 atoms): 508 to 1,572 s each on 16 vCPUs (AMD EPYC, Intel Xeon).", "HSE06 levels in VASP, 4 runs (123 to 128 atoms): 90 to 171 s each on 16 vCPUs (AMD EPYC, Intel Xeon).", "r²SCAN optical spectrum in VASP, 4 runs (123 to 128 atoms): 294 to 446 s each on 16 vCPUs (AMD EPYC, Intel Xeon)."]}